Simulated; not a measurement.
{"formula": "Ti3Rh4Si", "space_group": "Pmma", "property": "orbital make-up of the electronic states", "method": {"name": "r²SCAN, with Löwdin's projections of the states", "program": "our DFT code", "known_error": "In our tests on 61 crystals, our DFT code and VASP agreed within 0.05 eV on a centre and 1 point on a share nine times in ten, but another choice of orbitals often changes a share by 10 to 60% of itself, and typically moves a centre by 0.1 eV, or by 0.3 for an early metal's d and 0.7 for a metal's p."}, "notes": ["Our DFT code projects the states on free atoms' orbitals, made orthogonal by Löwdin's method, and our own script averages over energy, so counts and shares are approximate.", "A shell's centre is the mean energy of the middle 80% of its filled states, over all its element's atoms, and its marks are the means around their 10% and 90% points. Its count includes its share of the bonds, so a formally empty shell has one too.", "Energies are from the Fermi level, and states are counted down to −12 eV, or −17 for Ti 3d and Si 3p. A shell may have gaps between its marks, so its centre is a mean and needn't be a level. Weight in a distant band can pull a mark far out, and the centre too.", "Densities of states are of both spins, and are converged to about 5%, except beside narrow peaks and in dips. Those at the Fermi level are averaged over about 0.1 eV, so beside a steep edge they take in its tail.", "The rest of the states lies in shells that aren't named, such as most elements' outer s, or in no orbital, as between the atoms. Most metals' empty p shells aren't projected on, so their neighbours' counts and shares take in part of that weight."], "caution": "The crystal's structure or ground state is in some doubt; see the notes after the results.", "values": {"filled_shells": {"Ti 3d": {"electrons_per_atom": 2.8, "centre_eV": -2.72, "lower_mark_eV": -5.1, "upper_mark_eV": -0.3}, "Rh 4d": {"electrons_per_atom": 8.3, "centre_eV": -3.44, "lower_mark_eV": -5.2, "upper_mark_eV": -1.6}, "Si 3p": {"electrons_per_atom": 3.0, "centre_eV": -4.47, "lower_mark_eV": -6.3, "upper_mark_eV": -1.1}}, "states_at_the_fermi_level_per_eV_per_atom": 0.72, "mean_states_per_eV_per_atom_in_ranges_from_the_fermi_level": {"−1.5 to 0 eV": 0.52, "−0.3 to 0 eV": 0.7, "0 to 0.3 eV": 0.68, "0 to 1.5 eV": 1.17}, "shares_at_the_fermi_level_percent": {"Ti 3d": 56, "Rh 4d": 28, "Si 3p": 3, "the rest": 12}, "states_at_the_fermi_level_per_eV_per_atom_of_its_element": {"Ti 3d": 1.08, "Rh 4d": 0.41, "Si 3p": 0.2}}, "structure": {"cell": {"a": 8.799, "b": 5.702, "c": 4.527}, "sites": [["Ti", "2a", 0, 0, 0], ["Ti", "2e", 0.25, 0, 0.4445], ["Ti", "2f", 0.25, 0.5, 0.4155], ["Rh", "4h", 0, 0.2514, 0.5], ["Rh", "4k", 0.25, 0.2562, 0.9177], ["Si", "2b", 0, 0.5, 0]], "relaxed_in": "r²SCAN", "starting_structure": "a calculated one from the Alexandria database"}, "ground_state": {"method": "r²SCAN", "program": "our DFT code", "energy_above_hull_meV_per_atom": 90, "magnetic_order": "antiferromagnetic", "kind_of_order_is_decided_in_this_method": false}, "notes_on_the_results": {"notes": ["Within 1.5 eV of the Fermi level the density of states, per eV and atom and averaged over about 0.1 eV, is highest (1.63) at +1.15 eV. Within 1.5 eV of the Fermi level it is lowest (0.37) at −0.80 eV.", "The remaining notes are on the crystal's structure and ground state.", "The magnetic order is undecided, since the lowest states are too close to rank with confidence. Only some starts reach its moments, and DFT often gives such a metal moments that the real one lacks, so this one's may not be real."]}, "run_times": {"this_property": ["Our DFT code, r²SCAN single point with density of states (32 atoms, 96 k-points, 768-point k-mesh for the density of states, spin-polarised): 5.3 min on 16 vCPUs (Intel Xeon)."]}}